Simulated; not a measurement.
{"formula": "Ce2NSBr2", "space_group": "Pmc2_1", "property": "magnetic ground state among collinear orders", "method": {"name": "r²SCAN+rVV10", "program": "dft", "known_error": "On compounds of Ce, Yb and the actinides in our tests, it told rightly whether a magnet has a net moment or is an antiferromagnet in 29 of 41, and gave moments to 30 of 43 that have no magnetic order. Its competing phases and elements may have used any of our builds. Put on one zero, their energies agreed within 0.13 meV per atom in nine of ten, but about one magnetic run in fifty ended in another state."}, "notes": ["The moments are spins alone, and a site's is that within a sphere whose radius is about 0.4 of its atom's shortest bond.", "A label such as Ce1 counts that element's sites, in the structure's order.", "r²SCAN leaves the 4f electron of trivalent Ce at the Fermi level, which can make an insulator a metal. A partly filled 4f shell has several states in r²SCAN, and a calculation can end in one that is up to 0.1 eV per atom above the lowest.", "Beside the open 4f shell of trivalent Ce, Eu or Yb, the gap in r²SCAN+rVV10 usually opens at the 4f levels, and was 4 to 8 times too narrow in our tests on five oxides.", "The moment on Ce is the spin alone, without the orbital moment, which opposes the spin and is usually larger."], "caution": "Some of these results are doubtful; see the notes after them.", "structure": {"cell": {"a": 3.967, "b": 10.654, "c": 7.211}, "sites": [["Ce", "2a", 0, 0.0735, 0], ["Ce", "2b", 0.5, 0.2274, 0.4011], ["N", "2a", 0, 0.1369, 0.3363], ["S", "2b", 0.5, 0.0625, 0.6959], ["Br", "2a", 0, 0.3995, 0.5678], ["Br", "2b", 0.5, 0.2961, 0.0134]], "relaxed_in": "r²SCAN+rVV10", "starting_structure": "a calculated one from the Alexandria database"}, "values": {"magnetic_order": "antiferromagnetic", "kind_of_order_is_decided_in_this_method": true, "net_moment_μB_per_formula_unit": 0.0, "site_moments_μB": {"Ce1": [0.81, -0.81], "Ce2": [0.18, -0.18]}, "list_of_orders": [{"order": "spins opposed in half of the Ce1–Ce2 pairs at 3.86 Å, all of the Ce1–Ce1 pairs at 3.90 Å, none at 5.57 Å, none of the Ce2–Ce2 pairs at 6.06 Å and none at 6.82 Å", "energy_meV_per_magnetic_atom": -19.7}, {"order": "the ground state's order (spins opposed in half of the Ce1–Ce2 pairs at 3.86 Å, all of the Ce1–Ce1 pairs at 3.90 Å, none at 5.57 Å, none of the Ce2–Ce2 pairs at 6.06 Å and all at 6.82 Å)", "energy_meV_per_magnetic_atom": -19.7}, {"order": "spins opposed in half of the Ce1–Ce2 pairs at 3.86 Å, none of the Ce1–Ce1 pairs at 3.90 Å, all at 5.57 Å, none of the Ce2–Ce2 pairs at 6.06 Å and none at 6.82 Å", "energy_meV_per_magnetic_atom": -18.5}, {"order": "parallel spins", "energy_meV_per_magnetic_atom": 0}]}, "ground_state": {"method": "r²SCAN+rVV10", "program": "dft", "energy_above_hull_meV_per_atom": 112}, "notes_on_the_results": {"notes": ["By their coarse meshes of k-points, the list's energies can be several meV off.", "Spins are opposed in all of the Ce1–Ce1 pairs at 3.93 Å and in all at 3.97 Å. The spins form alternating (112) layers, 2.6 Å apart. The pairs that S bridges at over 140° are Ce–S–Ce at 5.58 Å (149°), all parallel.", "This is the lowest state found from 26 collinear starts. The list's distances and energies, per magnetic atom, are from rougher runs with fewer k-points, on the structure relaxed from parallel spins. With the two compared states relaxed and with the full k-points, this state lies 29 meV per magnetic atom below parallel spins. The order that is lowest in the list has no final run to set against this one, so the pattern of the opposed spins is in doubt. The list leaves out further states, from −18.4 up. The atoms that count as magnetic here are half of the Ce."]}}